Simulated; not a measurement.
{"formula": "Cs2Hg3I8·H2O", "space_group": "Cm", "property": "band gap under pressure", "method": {"name": "r²SCAN+rVV10, from cells of slightly less and more volume with the shape and atoms relaxed, at 0 K", "program": "dft", "known_error": "In our tests of r²SCAN on nine mostly stiff crystals without moments, the gap's dE/d ln V was on average 1.0 eV from the measured one and its dE/dP 7 meV per GPa, though a soft crystal's error per GPa can be many times that."}, "notes": ["The slopes leave out spin–orbit coupling, which can change them.", "The remaining notes are on the crystal's structure and ground state.", "The gap of a halide in r²SCAN+rVV10 is typically 25 to 35% too narrow, by our tests.", "With spin–orbit coupling a gap in r²SCAN+rVV10 is usually too narrow, so it needn't be nearer the real one than the gap without."], "caution": "Some of these results are doubtful; see the notes after them.", "structure": {"cell": {"a": 7.401, "b": 21.71, "c": 7.627, "beta": 107.65}, "sites": [["Cs", "4b", 0, 0.1235, 0], ["Hg", "2a", 0.2378, 0, 0.5642], ["Hg", "4b", 0.3556, 0.1955, 0.6394], ["O", "2a", 0.8173, 0, 0.8069], ["H", "2a", 0.6923, 0, 0.8232], ["H", "2a", 0.7929, 0, 0.6747], ["I", "2a", 0.3709, 0, 0.9392], ["I", "2a", 0.8806, 0, 0.3261], ["I", "4b", 0.0091, 0.3045, 1.0119], ["I", "4b", 0.4544, 0.0976, 0.444], ["I", "4b", 0.4495, 0.3103, 0.4946]], "relaxed_in": "r²SCAN+rVV10", "starting_structure": "a measured one from the Crystallography Open Database"}, "values": {"gap_slope_with_pressure_meV_per_GPa": -74.0, "gap_slope_with_log_volume_eV": 0.92, "least_direct_gap_slope_with_log_volume_eV": 0.92, "hydrostatic_bulk_modulus_GPa": 12.4}, "ground_state": {"method": "r²SCAN+rVV10", "program": "dft", "energy_above_hull_meV_per_atom": 0, "band_gap_eV": 1.99, "band_gap_with_spin_orbit_eV": 1.7, "magnetic_order": "none"}, "notes_on_the_results": {"notes": ["With 2% less and more volume (steps of 0.02 in ln V), and the shape and atoms relaxed, the pressure changes by +0.27 and −0.23 GPa, which is a bulk modulus of 12.4 GPa. Each 1% of volume changes a by 0.31%, b by 0.30% and c by 0.39%, and the angles too.", "The r²SCAN+rVV10 gap changes by −18 meV when squeezed and by +19 meV when stretched, so dE/d ln V is 0.92 eV and dE/dP is −74.0 meV per GPa.", "The gap stays direct, so the least direct gap has nearly the same slope.", "A slope of under 1 eV in the volume is within the method's error, so even its sign is unsure."]}, "run_times": {"this_property": ["r²SCAN+rVV10 relaxation in a fixed cell, 7 runs (16 atoms, 75 k-points): from 43 s (3 steps) to 95 s (6 steps) on 16 vCPUs (Intel Xeon), summing to 8.8 min.", "r²SCAN+rVV10 single point with band energies, 3 runs (16 atoms, 20 k-points, bands at 27 k-points): 13 to 20 s each on 16 vCPUs, summing to 49 s.", "Together these used 2.6 vCPU-hours."]}}